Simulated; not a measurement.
{"formula": "Fr2YbCl4", "space_group": "I4/mmm", "property": "orbital make-up of the electronic states", "method": {"name": "r²SCAN+rVV10, with Löwdin's projections of the states", "program": "our DFT code", "known_error": "In our tests on 61 crystals, our DFT code and VASP agreed within 0.05 eV on a centre and 1 point on a share nine times in ten, but another choice of orbitals often changes a share by 10 to 60% of itself, and typically moves a centre by 0.1 eV, or by 0.3 for an early metal's d and 0.7 for a metal's p."}, "notes": ["Our DFT code projects the states on free atoms' orbitals, made orthogonal by Löwdin's method, and our own script averages over energy, so counts and shares are approximate.", "A shell's centre is the mean energy of the middle 80% of its filled states, over all its element's atoms, and its marks are the means around their 10% and 90% points. Its count includes its share of the bonds, so a formally empty shell has one too.", "Energies are from the valence-band top, and states are counted down to −12 eV, or −17 for Yb 5d and Cl 3p. A shell may have gaps between its marks, so its centre is a mean and needn't be a level. Weight in a distant band can pull a mark far out, and the centre too.", "The shares of the highest filled and the lowest empty state are means over any states that are degenerate with them. Those within 0.3 eV can differ, since a flatter band nearby can outweigh that state.", "The d shell of Yb is wide enough to take in part of the neighbours' states, so its weight in the filled states can be too high.", "These states are calculated without spin–orbit coupling, which would split Yb 4f, and could mix or swap the make-up of the band edges.", "The remaining notes are on the crystal's structure and ground state.", "Nearly all the compounds of Fr from which the hull is built are copies of like elements' compounds, so a missing competing phase is likelier than usual.", "r²SCAN binds trivalent Yb too weakly, by about 0.6 eV for each Yb atom beyond its usual error, and divalent YbCl₂ by 0.4, in our tests against measurement.", "r²SCAN puts ytterbium's filled 4f states too high, so the real gap may be much wider than r²SCAN's.", "With spin–orbit coupling a gap in r²SCAN+rVV10 is usually too narrow, so it needn't be nearer the real one than the gap without."], "caution": "Some of these results are doubtful; see the notes after them.", "values": {"filled_shells": {"Yb 5d": {"electrons_per_atom": 1.0, "centre_eV": -6.41, "lower_mark_eV": null, "upper_mark_eV": -5.5}, "Yb 4f": {"electrons_per_atom": 13.9, "centre_eV": -0.08, "lower_mark_eV": -0.1, "upper_mark_eV": 0.0}, "Cl 3p": {"electrons_per_atom": 5.6, "centre_eV": -5.8, "lower_mark_eV": -6.9, "upper_mark_eV": -5.2}}, "shares_within_0.3_eV_of_the_valence_band_top_percent": {"Yb 4f": 99}, "shares_within_0.3_eV_of_the_conduction_band_bottom_percent": {"Cl 3p": 2, "Yb 5d": 1, "the rest": 97}, "shares_of_the_highest_filled_state_percent": {"Yb 4f": 99, "Cl 3p": 1}, "shares_of_the_lowest_empty_state_percent": {"Yb 5d": 1, "the rest": 99}}, "structure": {"cell": {"a": 5.35, "c": 17.465}, "sites": [["Fr", "4e", 0, 0, 0.3559], ["Yb", "2a", 0, 0, 0], ["Cl", "4c", 0, 0.5, 0], ["Cl", "4e", 0, 0, 0.1557]], "relaxed_in": "r²SCAN+rVV10", "starting_structure": "a guess, made by putting other elements into another crystal's structure, with its cell estimated from like compounds, by learned potentials and a fit to DFT's volumes"}, "ground_state": {"method": "r²SCAN+rVV10", "program": "our DFT code", "energy_above_hull_meV_per_atom": 7, "magnetic_order": "none"}, "notes_on_the_results": {"notes": ["Part of Yb 5d lies far down, among the s bands, which pull its lower mark down to −8.9 eV, so that isn't given as a value.", "The rest of the states lies in shells that aren't named, such as most elements' outer s, or in no orbital, as between the atoms. At the conduction-band bottom it is so large that the named shells are a poor description. Most metals' empty p shells aren't projected on, so their neighbours' counts and shares take in part of that weight.", "The remaining notes are on the crystal's structure and ground state.", "Spin–orbit coupling takes the ground state's density of states at the Fermi level from 0.00 to 0.99 per eV per atom."]}, "run_times": {"this_property": ["Our DFT code, r²SCAN+rVV10 single point with density of states (7 atoms, 6×6×6 k-mesh, 11×11×11 k-mesh for the density of states): 24 s on 16 vCPUs (Intel Xeon)."]}}